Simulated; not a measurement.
{"formula": "NaOH·4H2O", "space_group": "P2_12_12_1", "property": "refractive index and optical absorption", "method": {"name": "r²SCAN+rVV10 by independent particles, moved to HSE06's gap, without excitons, local fields, phonons or spin–orbit coupling", "program": "dft", "known_error": "In our tests on 54 crystals with direct gaps over 1.2 eV, it missed the refractive index measured below the gap by 3% on average, while Abbe numbers were about a quarter too high, and absorption near the edge was often only half the measured."}, "notes": ["Local fields would lower the index and the absorption most for light polarised perpendicular to its chains.", "The onsets share the error of HSE06's gap. In our tests on 19 crystals other than halides to which it gave over 6 eV, HSE06 missed the measured gap, mostly an edge of absorption, by 0.65 eV on average, and was usually too narrow.", "The remaining notes are on the crystal's structure and ground state.", "The gap in r²SCAN+rVV10 is typically 20 to 30% too narrow, by our tests."], "structure": {"cell": {"a": 6.152, "b": 6.072, "c": 12.887}, "sites": [["Na", "4a", 0.013, 0.2573, 0.2503], ["O", "4a", 0.068, 0.532, 0.5486], ["O", "4a", 0.0761, 0.5822, 0.949], ["O", "4a", 0.146, 1.0037, 0.1278], ["O", "4a", 0.154, 0.9924, 0.371], ["O", "4a", 0.2144, 0.4704, 0.742], ["H", "4a", 0.0646, 0.7418, 0.9489], ["H", "4a", 0.0656, 0.0183, 0.0606], ["H", "4a", 0.0888, 0.6895, 0.5508], ["H", "4a", 0.0731, 0.0209, 0.435], ["H", "4a", 0.1197, 0.5073, 0.7994], ["H", "4a", 0.1389, 0.492, 0.6748], ["H", "4a", 0.1952, 0.0312, 0.8942], ["H", "4a", 0.2053, 0.0284, 0.6085], ["H", "4a", 0.2181, 0.5432, 0.9851]], "relaxed_in": "r²SCAN+rVV10", "starting_structure": "a calculated one from the Materials Project"}, "values": {"refractive_index_at_long_wavelengths": 1.44, "electronic_permittivity": 2.07, "refractive_index_at_589_nm": 1.45, "refractive_index_at_589_nm_by_polarisation": {"along a": 1.46, "along b": 1.42, "along c": 1.46}, "birefringence_at_long_wavelengths": 0.041, "birefringence_at_589_nm": 0.042, "abbe_number": 76, "onset_of_direct_absorption_at_1_per_μm_eV": 6.69, "onset_above_band_gap_eV": 0.17, "onset_of_direct_absorption_at_10_per_μm_eV": 7.68, "direct_absorption_at_589_nm_per_μm": 0, "efficiency_of_an_ideal_solar_cell_0.5_μm_thick_by_direct_absorption_percent": 0.0}, "ground_state": {"method": "r²SCAN+rVV10", "program": "dft", "energy_above_hull_meV_per_atom": 3, "magnetic_order": "none"}, "notes_on_the_results": {"notes": ["Every transition is moved up by 1.31 eV, which makes the least direct gap 6.53 eV, as in HSE06. That is also its band gap.", "The transition across r²SCAN+rVV10's least direct gap, at Γ, is weak: its Kane energy 2|p|²/m is 0.47 eV, as a mean over polarisations (1.4 along a, 0.03 along b and 0.00 along c). That is summed over the 2 transitions within about 0.03 eV of the lowest. The first transition at that point whose mean Kane energy is 1 eV or more lies 0.58 eV higher.", "Some polarisation reaches 1 per μm at 6.59 eV, and at 7.11 eV all of them do, a spread of 0.52 eV. By axis, it is first reached at 6.59 eV along a, 7.11 eV along b and 6.68 eV along c.", "Up to 14 eV, the mean ε₂, smoothed, has peaks of 1.4 at 11.9 eV and 1.5 at 12.7 eV."]}, "run_times": {"this_property": ["HSE06 single point with band energies (60 atoms, 18 k-points, bands at 6 k-points): 60 s on 16 vCPUs (AMD EPYC).", "r²SCAN+rVV10 single point with independent-particle optics, 2 runs (60 atoms, 48 k-points): 29 s (1 k-point for the optics, 91 empty bands) and 4.3 min (129 empty bands) on 16 vCPUs (AMD EPYC).", "Together these used 93 vCPU-minutes."]}}